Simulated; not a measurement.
{"formula": "Ni5Pt7", "space_group": "Pmm2", "property": "Bader charges", "method": {"name": "r²SCAN, with Bader's analysis of the density", "program": "our DFT code", "known_error": "In our tests on over 100 crystals, our DFT code's and VASP's mean charges of an element differed by 0.01 e in the median, and by about 0.3 e at most, in perchlorates, where our DFT code's match a calculation with all the electrons."}, "notes": ["Sites are numbered by element in the order of the structure's list, and are given only where an element's atoms differ by 0.05 e or more.", "A Bader charge is not an oxidation state: in a salt it's usually smaller, and in an alloy it also counts how the atoms share the space.", "Our own script averages the atoms' charges, and gives any maximum of the density on a bond between two like atoms of a non-metal or metalloid to those atoms.", "Electrons between the atoms, as in an electride, count as an atom's unless the density has a maximum there.", "The values leave out spin–orbit coupling.", "The remaining notes are on the crystal's structure and ground state.", "r²SCAN can give a metal moments that are too large, or that the real one lacks, and can choose the wrong order."], "structure": {"cell": {"a": 2.718, "b": 8.051, "c": 7.502}, "sites": [["Ni", "1a", 0, 0, 0], ["Ni", "2g", 0, 0.3278, 0.4874], ["Ni", "2h", 0.5, 0.1618, 0.2356], ["Pt", "1a", 0, 0, 0.4666], ["Pt", "1d", 0.5, 0.5, 0.262], ["Pt", "1d", 0.5, 0.5, 0.726], ["Pt", "2g", 0, 0.3216, 1.0023], ["Pt", "2h", 0.5, 0.1662, 0.7352]], "relaxed_in": "r²SCAN", "starting_structure": "a calculated one from the Alexandria database"}, "values": {"mean_charges_e": {"Ni": 0.39, "Pt": -0.28}, "charges_of_unlike_sites_e": {"Ni1": 0.39, "Ni2": 0.44, "Ni3": 0.34, "Pt1": -0.4, "Pt2": -0.38, "Pt3": -0.25, "Pt4": -0.23, "Pt5": -0.23}, "mean_basin_volumes_Å3": {"Ni": 10.5, "Pt": 16.0}}, "ground_state": {"method": "r²SCAN", "program": "our DFT code", "energy_above_hull_meV_per_atom": 30, "magnetic_order": "ferromagnetic"}, "run_times": {"this_property": ["Our DFT code, r²SCAN single point with Bader charges (12 atoms, 560 k-points, spin-polarised): 2.6 min on 16 vCPUs (Intel Xeon)."]}}